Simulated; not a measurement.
{"material": "amorphous Si₅₈N₄₂ at 2.467 g/cm³", "nominal_atomic_percent": {"N": 42.0, "Si": 58.0}, "how_its_cells_were_made": "Learned potentials (NEPs) cooled 6 melts of about 100 atoms (starting temperature 3300 to 3700 K) at 6 to 26 K/ps, at the stated density. Of several coolings of each, the amorphous one of lowest energy was annealed by the learned potential PET-MAD. The amorphous ones were 6 from NEP89. VASP, in r²SCAN+rVV10 without spin, then relaxed each glass's atoms at 0 K. Springs hindered gas molecules from forming while it was hot. The density is an input. So fast a quench leaves far more dangling bonds than a real film has, and the composition may really crystallise or unmix.", "cell": "Number 5 of 6. One cell's values scatter about the glass's.", "atoms_in_the_cell": {"N": 42, "Si": 58}, "structure": {"method": "A learned potential's quench, last relaxed in r²SCAN+rVV10 by our DFT code.", "cubic_cell_side_angstrom": 11.428, "positions_angstrom": {"N": [[7.67, 2.3, 0.11], [10.69, 8.29, 4.38], [8.62, 6.87, 3.0], [8.81, 6.96, 8.64], [0.57, 2.25, 2.77], [7.49, 4.74, 1.57], [10.12, 3.68, 8.9], [7.67, 4.77, 10.11], [9.05, 0.57, 4.38], [1.27, 2.5, 10.08], [10.91, 8.43, 7.23], [10.66, 3.2, 0.37], [0.7, 2.5, 7.52], [8.51, 7.06, 0.12], [7.02, 11.28, 1.49], [5.24, 4.13, 0.08], [9.6, 0.9, 1.77], [8.03, 4.64, 7.27], [7.3, 2.11, 5.81], [0.06, 10.74, 3.2], [1.74, 7.95, 3.26], [2.58, 3.68, 1.27], [1.44, 9.8, 5.42], [9.8, 2.97, 6.07], [0.23, 11.08, 7.83], [11.02, 7.54, 10.14], [9.41, 9.75, 9.11], [7.37, 11.32, 10.19], [6.45, 11.01, 4.19], [0.86, 5.01, 10.72], [8.84, 9.71, 2.82], [9.94, 1.09, 9.87], [8.77, 6.95, 5.81], [7.97, 4.58, 4.44], [10.83, 7.84, 1.63], [0.06, 0.98, 5.39], [1.87, 7.2, 0.4], [9.11, 0.5, 7.2], [7.36, 2.17, 2.96], [0.48, 5.27, 2.12], [2.53, 0.63, 6.52], [7.63, 2.31, 8.75]], "Si": [[0.9, 0.96, 6.88], [6.18, 10.91, 0.04], [0.97, 7.06, 1.92], [10.09, 11.32, 8.52], [10.48, 7.39, 5.85], [3.7, 1.75, 7.21], [4.46, 10.11, 9.06], [4.96, 4.39, 3.65], [6.05, 8.13, 9.46], [8.38, 3.88, 8.78], [3.56, 6.66, 0.27], [4.16, 5.24, 7.88], [2.2, 6.53, 8.14], [5.97, 8.06, 2.04], [7.09, 3.88, 3.09], [2.68, 11.11, 5.09], [2.07, 3.02, 8.51], [11.13, 4.93, 0.56], [7.78, 6.55, 10.04], [10.92, 2.59, 10.06], [4.9, 8.64, 0.08], [2.07, 3.79, 10.97], [3.95, 3.82, 5.89], [7.85, 6.34, 4.45], [0.67, 9.21, 4.01], [2.12, 4.89, 4.85], [7.94, 6.4, 7.22], [0.87, 0.76, 3.88], [4.11, 4.57, 1.44], [7.67, 6.52, 1.57], [0.84, 9.58, 7.11], [10.1, 8.14, 8.76], [10.88, 3.64, 7.28], [2.99, 7.12, 4.32], [7.88, 1.35, 1.54], [9.71, 8.19, 2.95], [9.84, 1.24, 5.74], [4.25, 8.35, 5.97], [6.97, 3.96, 0.08], [5.09, 10.52, 5.26], [10.21, 7.05, 0.2], [0.55, 5.61, 6.49], [4.11, 4.7, 10.21], [7.5, 1.24, 7.35], [7.4, 1.1, 4.37], [9.8, 11.11, 3.07], [10.77, 2.09, 1.62], [5.41, 6.68, 3.86], [7.8, 9.75, 9.7], [1.48, 3.92, 2.65], [5.42, 0.11, 7.39], [8.19, 1.41, 10.12], [5.67, 7.01, 7.38], [3.9, 10.84, 11.21], [2.91, 8.82, 7.87], [1.14, 6.66, 10.27], [8.24, 3.65, 5.85], [7.1, 10.05, 2.77]]}}, "density": {"method": "It's an input.", "g_per_cm3": 2.47}, "pressure": {"method": "The static pressure at that density, in r²SCAN+rVV10 by our DFT code.", "known_error": "It was within 1.5 GPa of VASP's in 19 films. It depends on the quench, and isn't a prediction of a deposited film's stress.", "gpa": -4.7}, "thermal_conductivity": {"method": "Calculated by the harmonic theory of Allen and Feldman, in r²SCAN+rVV10 without spin, by our plane-wave PAW DFT code. That relaxed the cell's atoms again at its volume, to 0.003 eV/Å, and found its force constants by perturbation theory, at 500 eV and the k-point (¼, ¼, ¼). They were interpolated to 4×4×4 wavevectors, with the long-ranged forces of the Born charges. A mode's diffusivity sums its couplings to the others by the heat flux, and we gave that sum's delta function a Gaussian's standard deviation of 1.5 meV, which is four spacings of the lower half of the modes. The modes have Bose–Einstein statistics, and the structure is frozen at every temperature. Anharmonicity, the long free paths of sound waves, any electrons' heat and a film's interfaces are left out.", "known_error": "It failed its check, and can read far too low. For 17 films of silicon nitride, silicon and carbon at room temperature, it gave a median 0.7 of the measured value, and 0.4 to 1.0 for eight in ten. It told them apart no better than one constant does. Hydrogenated silicon came out at a third of the measured value, and a bulk diamond-like carbon at under a tenth. Three carbon films read 0.8 to 1.5 at room temperature, and 0.4 to 0.9 at 100 K.", "cautions": ["Some of these results are doubtful; see the notes after them."], "at_300_k_w_per_m_k": 0.926, "along_x_y_and_z_at_300_k_w_per_m_k": [0.745, 0.933, 1.1], "by_temperature_w_per_m_k": {"100 K": 0.409, "150 K": 0.614, "200 K": 0.757, "250 K": 0.856, "300 K": 0.926, "400 K": 1.01, "500 K": 1.06, "600 K": 1.1}, "notes_on_the_results": {"cautions": ["In this cell, halving or doubling the Gaussian changes the value at 100 K by 16%."]}}, "dielectric_response": {"method": "Perturbation theory in r²SCAN+rVV10 by our DFT code, on a shifted 2×2×2 mesh, with the ions' part from the harmonic modes at Γ. One soft mode can dominate that part in a cell.", "known_error": "These weren't checked against measurements, and defect levels in a quenched cell's gap can inflate them. In 16 cells the electronic constant was a median 7% above that of a method in VASP, and the static one 11%.", "electronic_dielectric_constant": 7.66, "static_dielectric_constant": 11.3, "mean_born_charges_e": {"N": -2.91, "Si": 2.11}}, "notes_on_the_results": {"remarks": ["The cells that count have small voids, as 2% of their volume lies over 2.5 Å from any atom."]}, "run_times": ["r²SCAN+rVV10 relaxation, perturbation theory with a field and Allen–Feldman sums in our DFT code (100 atoms): 681 s on 16 vCPUs (AMD EPYC)."]}